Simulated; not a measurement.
{"formula": "Cs2AgInCl6", "space_group": "Fm-3m", "property": "relaxed structure and ground state", "method": {"name": "r²SCAN+D4", "program": "dft", "in_general": "The crystal is relaxed with density functional theory in a plane-wave PAW code, using r²SCAN+D4, with spin. That is r²SCAN, a meta-GGA functional, with the D4 correction for dispersion forces. DFT starts from a learned potential's guess (PET-MAD or PET-OMat) where that lies near the starting structure, and from the starting structure too where the guess goes far. A few collinear magnetic orders are tried wherever a moment survives, and the relaxation keeps the starting symmetry unless such an order lowers it. All this is at 0 K, for perfectly ordered crystals, without zero-point energy, spin–orbit coupling or a Hubbard U. D4 adds an attraction between pairs of atoms, whose strength goes by their elements, their numbers of neighbours and their estimated charges, and a term for triples. For many elements the pairs' strength can change abruptly with the number of neighbours, which put steps of up to 40 meV per atom in the energies of their measured crystals as we scaled the cells. Such steps turned up with Be, Na, Mg, K, Ca, Cr, Mn, Fe, Co, Ni, Rb, Sr, Tc, Ru, Pd, In, Sn, Cs, Ba, Eu, Re, Os, Tl and Pb, though seldom with some of them. Smaller ones, of up to about 7 meV per atom, also turned up with some of the other elements, most often Mo and W."}, "notes": ["The dispersion term of r²SCAN+D4 can change abruptly with an atom's number of neighbours. As we scaled measured crystals' cells, this put steps of up to 8 meV per atom in the energies of some with In, and of up to 5 meV per atom in the energies of some with Cs. We didn't check this crystal or its elements' references for such a step. One could make its cell and energy wrong."], "structure": {"cell": {"a": 10.473}, "sites": [["Cs", "8c", 0.25, 0.25, 0.25], ["Ag", "4a", 0, 0, 0], ["In", "4b", 0.5, 0.5, 0.5], ["Cl", "24e", 0.2582, 0, 0]], "relaxed_in": "r²SCAN+D4", "starting_structure": "a measured one from the Crystallography Open Database", "before_relaxation": {"space_group": "Fm-3m", "cell": {"a": 10.469}, "sites": [["Cs", "8c", 0.25, 0.25, 0.25], ["Ag", "4a", 0, 0, 0], ["In", "4b", 0.5, 0.5, 0.5], ["Cl", "24e", 0.2602, 0, 0]]}}, "values": {"volume_Å3_per_atom": 28.72, "density_g_per_cm3": 4.05, "formation_energy_eV_per_atom": -1.723, "band_gap_eV": 1.59, "least_direct_gap_eV": 1.59, "magnetic_order": "none"}, "measured": ["Measured at 213 K: a = 10.469 Å (Tran et al., Materials Horizons, 2017; COD 1546186). The relaxed volume is 0.1% larger. In the measured cell, the relaxed fractional coordinates put every atom within 0.03 Å of its measured place."], "notes_on_the_results": {"notes": ["Relaxed Cs₂AgInCl₆: space group Fm-3m, 10 atoms in the primitive cell, 28.72 Å³ per atom, 4.05 g/cm³", "Neighbours: Cs has 12 Cl at 3.70 Å [CsCl₁₂ cuboctahedron]. Ag has 6 Cl at 2.70 Å [AgCl₆ octahedron]. In has 6 Cl at 2.53 Å [InCl₆ octahedron]. Cl has 1 In at 2.53 Å, 1 Ag at 2.70 Å (In–Cl–Ag 180°) and 4 Cs at 3.70 Å.", "Formation energy: −1.723 eV per atom, from bcc Cs (space group Im-3m), fcc Ag (space group Fm-3m), fcc In (space group Fm-3m, not its usual form) and Cl₂ molecules.", "Magnetism: no moments survive from a start with parallel spins.", "Band gap (r²SCAN+D4): 1.59 eV, direct, at Γ."]}, "run_times": {"this_calculation": ["r²SCAN+D4 single point, 2 runs (10 atoms): 6 s (3×3×3 k-mesh, spin-polarised) and 7 s (5×5×5 k-mesh) on 4 vCPUs (Intel Xeon).", "r²SCAN+D4 relaxation (10 atoms, 3×3×3 k-mesh, 5 steps): 8 s on 4 vCPUs (Intel Xeon).", "r²SCAN+D4 single point with band energies, 2 runs (10 atoms, 3×3×3 k-mesh): 5 s (bands at 2 k-points) and 11 s (bands at 20 k-points) on 4 vCPUs (Intel Xeon).", "Together these used 2.5 vCPU-minutes."]}}